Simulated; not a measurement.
{"formula": "ZnTiWO6", "space_group": "P-31c", "property": "Bader charges", "method": {"name": "r²SCAN, with Bader's analysis of the density", "program": "our DFT code", "known_error": "In our tests on over 100 crystals, our DFT code's and VASP's mean charges of an element differed by 0.01 e in the median, and by about 0.3 e at most, in perchlorates, where our DFT code's match a calculation with all the electrons."}, "notes": ["A Bader charge is not an oxidation state: in a salt it's usually smaller, and in an alloy it also counts how the atoms share the space.", "Our own script averages the atoms' charges, and gives any maximum of the density on a bond between two like atoms of a non-metal or metalloid to those atoms.", "The values leave out spin–orbit coupling.", "The remaining notes are on the crystal's structure and ground state.", "In a wide-gap oxide of Ti, V, Nb, Ta, Mo or W, the gap in r²SCAN is typically 0 to 15% below the measured edge of absorption, by our tests."], "structure": {"cell": {"a": 5.035, "c": 8.922}, "sites": [["Zn", "2b", 0, 0, 0], ["Ti", "2c", "1/3", "2/3", 0.25], ["W", "2d", "2/3", "1/3", 0.25], ["O", "12i", 0.0058, 0.3555, 0.6335]], "relaxed_in": "r²SCAN", "starting_structure": "a calculated one from the Alexandria database"}, "values": {"mean_charges_e": {"Zn": 1.47, "Ti": 2.33, "W": 3.12, "O": -1.15}, "mean_basin_volumes_Å3": {"Zn": 9.2, "Ti": 6.8, "W": 8.6, "O": 12.2}}, "ground_state": {"method": "r²SCAN", "program": "our DFT code", "energy_above_hull_meV_per_atom": 85, "magnetic_order": "none"}, "run_times": {"this_property": ["Our DFT code, r²SCAN single point with Bader charges (18 atoms, 320 k-points): 24 s on 4 vCPUs (AMD EPYC)."]}}